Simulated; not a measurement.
{"formula": "Y3AgAu2", "space_group": "P4/mmm", "property": "orbital make-up of the electronic states", "method": {"name": "r²SCAN, with Löwdin's projections of the states", "program": "our DFT code", "known_error": "In our tests on 61 crystals, our DFT code and VASP agreed within 0.05 eV on a centre and 1 point on a share nine times in ten, but another choice of orbitals often changes a share by 10 to 60% of itself, and typically moves a centre by 0.1 eV, or by 0.3 for an early metal's d and 0.7 for a metal's p."}, "notes": ["Our DFT code projects the states on free atoms' orbitals, made orthogonal by Löwdin's method, and our own script averages over energy, so counts and shares are approximate.", "A shell's centre is the mean energy of the middle 80% of its filled states, over all its element's atoms, and its marks are the means around their 10% and 90% points. Its count includes its share of the bonds, so a formally empty shell has one too.", "Energies are from the Fermi level, and states are counted down to −12 eV, or −17 for Y 4d. A shell may have gaps between its marks, so its centre is a mean and needn't be a level. Weight in a distant band can pull a mark far out, and the centre too.", "Densities of states are of both spins, and are converged to about 5%, except beside narrow peaks and in dips. Those at the Fermi level are averaged over about 0.1 eV, so beside a steep edge they take in its tail.", "The rest of the states lies in shells that aren't named, such as most elements' outer s, or in no orbital, as between the atoms. Most metals' empty p shells aren't projected on, so their neighbours' counts and shares take in part of that weight.", "The d shell of Y is wide enough to take in part of the neighbours' states, so its weight in the filled states and at the Fermi level can be too high.", "These states are calculated without spin–orbit coupling, which would split Au 5d."], "structure": {"cell": {"a": 3.599, "c": 10.786}, "sites": [["Y", "1a", 0, 0, 0], ["Y", "2g", 0, 0, 0.3288], ["Ag", "1d", 0.5, 0.5, 0.5], ["Au", "2h", 0.5, 0.5, 0.1677]], "relaxed_in": "r²SCAN", "starting_structure": "a calculated one from the Alexandria database"}, "values": {"filled_shells": {"Y 4d": {"electrons_per_atom": 2.1, "centre_eV": -2.39, "lower_mark_eV": -5.5, "upper_mark_eV": -0.3}, "Ag 4d": {"electrons_per_atom": 9.7, "centre_eV": -5.21, "lower_mark_eV": -5.6, "upper_mark_eV": -4.6}, "Au 5d": {"electrons_per_atom": 9.6, "centre_eV": -5.06, "lower_mark_eV": -5.6, "upper_mark_eV": -4.2}}, "states_at_the_fermi_level_per_eV_per_atom": 0.53, "mean_states_per_eV_per_atom_in_ranges_from_the_fermi_level": {"−1.5 to 0 eV": 0.57, "−0.3 to 0 eV": 0.56, "0 to 0.3 eV": 0.56, "0 to 1.5 eV": 0.81}, "shares_at_the_fermi_level_percent": {"Y 4d": 64, "Au 5d": 5, "Ag 4d": 2, "the rest": 29}, "states_at_the_fermi_level_per_eV_per_atom_of_its_element": {"Y 4d": 0.67, "Ag 4d": 0.051, "Au 5d": 0.077}}, "ground_state": {"method": "r²SCAN", "program": "our DFT code", "energy_above_hull_meV_per_atom": 23, "magnetic_order": "none"}, "notes_on_the_results": {"notes": ["Within 1.5 eV of the Fermi level the density of states, per eV and atom and averaged over about 0.1 eV, is highest (1.61) at +0.80 eV. It stays above half of that from +0.43 to +0.97 eV. Within 1.5 eV of the Fermi level it is lowest (0.16) at +1.15 eV."]}, "run_times": {"this_property": ["Our DFT code, r²SCAN single point with density of states (6 atoms, 400 k-points, 1,944-point k-mesh for the density of states): 39 s on 4 vCPUs (AMD EPYC)."]}}